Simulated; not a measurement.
{"formula": "BaCe2CoS5", "space_group": "I4/mcm", "property": "electric field gradients and quadrupole couplings", "method": {"name": "r²SCAN", "program": "dft", "known_error": "In our tests on 74 crystals, none a known magnet or with a U, 83 quadrupole couplings lay typically 10% from the measured ones, but small ones can be far off, and in four salts with nearly degenerate d orbitals Fe's Mössbauer splittings were mostly 1.6 to 3 times too large."}, "notes": ["The gradients are for atoms at rest. Vzz is the tensor's principal value of largest size. A coupling is the size of eQVzz/h, for the isotope's tabulated quadrupole moment Q (Stone, IAEA, INDC(NDS)-0833, 2021). A site's number counts its element's sites in the structure's order.", "Spin–orbit coupling is left out, which can move the gradients at and beside Ce. In our tests it moved some heavy elements' by next to nothing, and Bi's in Bi₂Se₃ by over half.", "The remaining notes are on the crystal's structure and ground state.", "r²SCAN leaves the 4f electron of trivalent Ce at the Fermi level, which can make an insulator a metal. A partly filled 4f shell has several states in r²SCAN, and a calculation can end in one that is up to 0.1 eV per atom above the lowest.", "Beside the open 4f shell of trivalent Ce, Eu or Yb, the gap in r²SCAN usually opens at the 4f levels, and was 4 to 8 times too narrow in our tests on five oxides.", "r²SCAN can choose the wrong magnetic order, or give one to a crystal that really has none."], "caution": "The crystal's structure or ground state is in some doubt; see the notes after the results.", "values": {"sites": {"Ba": {"Vzz_1e21_V_per_m2": -3.48, "asymmetry": 0.01, "isotope": "137Ba", "quadrupole_coupling_size_MHz": 19.8, "highest_NQR_line_MHz": 9.92}, "Ce": {"Vzz_1e21_V_per_m2": null}, "Co": {"Vzz_1e21_V_per_m2": -3.68, "asymmetry": 0.04, "Vzz_axis": "along c", "isotope": "59Co", "quadrupole_coupling_size_MHz": 37.3, "highest_NQR_line_MHz": 8.0}, "S1": {"Vzz_1e21_V_per_m2": -2.16, "asymmetry": 0.08, "isotope": "33S", "quadrupole_coupling_size_MHz": 3.63, "highest_NQR_line_MHz": 1.82}, "S2": {"Vzz_1e21_V_per_m2": 2.15, "asymmetry": 0.25, "isotope": "33S", "quadrupole_coupling_size_MHz": 3.61, "highest_NQR_line_MHz": 1.82}}}, "structure": {"cell": {"a": 7.897, "c": 13.536}, "sites": [["Ba", "4a", 0, 0, 0.25], ["Ce", "8h", 0.163, 0.663, 0], ["Co", "4b", 0, 0.5, 0.25], ["S", "4c", 0, 0, 0], ["S", "16l", 0.147, 0.647, 0.3639]], "relaxed_in": "r²SCAN", "starting_structure": "a measured one from the Crystallography Open Database"}, "ground_state": {"method": "r²SCAN", "program": "dft", "energy_above_hull_meV_per_atom": 0, "magnetic_order": "antiferromagnetic", "kind_of_order_is_decided_in_this_method": false}, "notes_on_the_results": {"notes": ["In 10²¹ V/m², Vzz comes out as +4.01 (asymmetry 0.65) at Ce. That isn't given as a value, since the f shell may be partly filled, and this calculation can't be relied on for which of its orbitals are filled.", "By Löwdin's projections, Co's d orbitals hold 7.52 electrons, and dxy + dx²−y² − (dxz + dyz)/2 − dz² is −0.04, with z along the axis of Vzz. These counts move charge from anions to cations, so they compare only between sites with like neighbours, and to about 0.03 electron. A positive imbalance makes Vzz more positive, but uneven p orbitals, which aren't counted, often outweigh it.", "The gradients are those of the magnetic state, whose order, uneven filling of the orbitals or slight distortion can give a site a gradient or an asymmetry that the structure's symmetry forbids. Where it makes a site's atoms differ, the largest is given. Vzz runs from +2.07 to +2.15 at S2. An NQR line leaves out the hyperfine field of that order, which would split it.", "The remaining notes are on the crystal's structure and ground state.", "The magnetic order is undecided, since the lowest states are too close to rank with confidence.", "In its magnetic order, a distortion shifts atoms by up to 0.02 Å, which is averaged out in the structure that is given."]}, "run_times": {"this_property": ["r²SCAN single point with electric field gradients, with its SCF unconverged, 3 runs (36 atoms, 128 k-points, spin-polarised): 10 to 14 min each on 16 vCPUs (AMD EPYC), summing to 34 min.", "r²SCAN single point with electric field gradients, 2 runs (36 atoms, 128 k-points, spin-polarised): 18 to 21 min each on 32 vCPUs (AMD EPYC).", "r²SCAN single point, with its SCF unconverged (36 atoms, 128 k-points, spin-polarised): 9.6 min on 16 vCPUs (AMD EPYC).", "r²SCAN single point (36 atoms, 128 k-points, spin-polarised): 28 min on 32 vCPUs (AMD EPYC).", "Together these used 47 vCPU-hours."]}}